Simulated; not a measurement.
{"formula": "BaMg(CO3)2", "space_group": "R-3c", "property": "point defect", "of": {"defect": "Mg on Ba's site"}, "method": {"name": "HSE06 supercell at one k-point, with the atoms held where r²SCAN left them after a search in PBEsol, and corrected for its size", "program": "VASP 6.6.1, with our DFT code for the band gap and the permittivities, and pydefect 0.10.1 for the correction", "known_error": "This sort of defect wasn't checked systematically, but donors' levels deeper than 0.1 eV were 0.3 eV from measured ones on average, and anion vacancies' 0.5 eV; it binds localised holes less deeply than our study in r²SCAN, by up to 2 eV in the widest gaps."}, "notes": ["Charges from +2 to −2 were calculated, in a supercell of 80 atoms whose images lie 10.0 Å apart. There, at one mean-value k-point, away from Γ, VASP relaxed 18 defect structures with PBEsol, and then, with r²SCAN, the best at each charge that the defect held. A relaxation stops, often at its first step in the second functional, once it is predicted to gain under 4 meV more in the first or 8 meV in the second, and that gain is counted. One that runs out of steps may have up to 50 meV left. The size correction (after Kumagai and Oba) uses a static permittivity of 8.6 to 13.8 by axis.", "An electron that might trap itself beside it wasn't sought.", "The remaining notes are on the crystal's structure and ground state.", "The gap in r²SCAN is typically 20 to 30% too narrow, by our tests."], "caution": "Some of these results are doubtful; see the notes after them.", "structure": {"cell": {"a": 5.025, "c": 33.491}, "sites": [["Ba", "6a", 0, 0, 0.25], ["Mg", "6b", 0, 0, 0], ["C", "12c", 0, 0, 0.1306], ["O", "36f", 0.0418, 0.482, 0.2962]], "relaxed_in": "r²SCAN", "starting_structure": "a calculated one from the Materials Project"}, "values": {"stable_charges": null, "transition_levels": null}, "ground_state": {"method": "r²SCAN", "program": "our DFT code", "energy_above_hull_meV_per_atom": 1, "magnetic_order": "none"}, "notes_on_the_results": {"notes": ["VASP then ran HSE06 on four of the defect's structures and on the perfect cell, with the atoms held. Those are the states that were stable in r²SCAN or might become so, and the hybrid hasn't tested any other charge. The valence-band top is the perfect cell's highest level, moved by r²SCAN's step from its k-point to the true top, and the gap of 6.3 eV is HSE06's by our DFT code.", "Its levels in HSE06 aren't settled, since the study in r²SCAN, with self-interaction taken out, traps a hole on it, and the hybrid binds it less than that study does, and by under 0.6 eV if at all, on a structure from that study.", "Counting from the valence-band top, the study from r²SCAN's energies, in the same gap, has (+1/0) at 1.08 eV; (0/−1) at 5.21 eV; (−1/−2) at 5.37 eV. That study's energy at a charge of +1 isn't plain r²SCAN's, whose self-interaction tends to spread a carrier. The trapped hole's energy is taken from its orbital, as calculated in the same structure without that carrier. Not all of that study's levels are settled.", "These further numbers aren't settled. By HSE06's own states, at +1, 0, −1 and −2, (+1/0) lies 0.01 eV inside the valence band, (0/−1) lies 0.90 eV below the conduction-band bottom and (−1/−2) lies 0.85 eV below the conduction-band bottom."]}, "run_times": {"this_property": ["Our DFT code, r²SCAN single point (20 atoms, 49 k-points): 8 s on 4 vCPUs (AMD EPYC).", "Our DFT code, HSE06 single point (20 atoms, 25 k-points): 23 s on 16 vCPUs (AMD EPYC).", "Our DFT code, r²SCAN single point with band energies (20 atoms, 100 k-points, bands at 4 k-points): 11 s on 4 vCPUs (AMD EPYC).", "Our DFT code, r²SCAN DFPT Γ-point phonons, permittivity and Born charges with their ground state (20 atoms, 49 k-points, further k-points of its own for the field's response): 29 s on 16 vCPUs (AMD EPYC).", "pydefect, finite-size charge corrections, 28 runs: 2 to 7 s each on 4 vCPUs, summing to 81 s.", "Its runs, timed or not, include those on the perfect crystal, and the semilocal search for the defect's structures."]}}